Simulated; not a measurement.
{"formula": "Ba2SrSc2O6", "space_group": "I4/mmm", "property": "Seebeck coefficient against doping and temperature", "of": {"carriers": "electrons"}, "method": {"name": "Boltzmann equation at a constant relaxation time, on r²SCAN's bands with spin–orbit coupling", "program": "The DFT code and BoltzTraP2 26.3.1", "known_error": "In our only tests with gaps over 1 eV in r²SCAN, on three oxides and TiCoSb, whose gaps reach 2.2 eV, it fell short of all 14 measured coefficients, typically by a third. Our checks add no k-points between the lines that a note describes, so a value can occasionally be off by several times what they show, above all where many bands cross near an edge, as in a supercell."}, "notes": ["Each mass is that of one parabolic band with as many electrons and the same conductivity or Seebeck coefficient.", "While one sign of carrier conducts, the coefficient depends on how the relaxation time changes with energy, and not on its length. The second set of values has scattering in proportion to the density of states, which in doped crystals missed measurements by more, nearly always falling short, and sometimes had the wrong sign.", "The highest power factor is sought among the dopings of 10¹⁷ to 10²¹ per cm³ that give the coefficient the carriers' own sign, and leave the Fermi level within 0.5 eV of the gap.", "Doping only moves the Fermi level in the static crystal's bands, which is crude at 10²¹ per cm³. Phonon drag and polarons are left out, and whether the crystal can be so doped or so heated isn't calculated.", "The remaining notes are on the crystal's structure and ground state.", "The gap in r²SCAN is typically 20 to 30% too narrow, by our tests."], "caution": "Some of these results are doubtful; see the notes after them.", "structure": {"cell": {"a": 4.109, "c": 20.813}, "sites": [["Ba", "4e", 0, 0, 0.1801], ["Sr", "2a", 0, 0, 0], ["Sc", "4e", 0, 0, 0.4031], ["O", "4e", 0, 0, 0.3082], ["O", "8g", 0, 0.5, 0.079]], "relaxed_in": "r²SCAN", "starting_structure": "a calculated one from the Open Quantum Materials Database"}, "values": {"net_doping_per_cm3": [1e+18, 1e+19, 1e+20, 1e+21], "seebeck_coefficient_microvolt_per_K": {"300 K": [-565, -367, -170, -27], "600 K": [-625, -427, -229, -54], "900 K": [-660, -462, -264, -79]}, "seebeck_coefficient_with_scattering_by_density_of_states_microvolt_per_K": {"300 K": [-564, -366, -168, -25], "600 K": [-623, -424, -226, -49], "900 K": [-655, -457, -258, -67]}, "seebeck_coefficient_by_axis_microvolt_per_K": {"a": {"300 K": [-565, -367, -170, -27], "600 K": [-625, -427, -229, -54], "900 K": [-660, -462, -264, -79]}, "c": {"300 K": [-633, -434, -229, -39], "600 K": [-687, -489, -286, -101], "900 K": [-747, -548, -350, -197]}}, "conductivity_over_relaxation_time_1e18_per_ohm_m_s": {"300 K": [0.02, 0.2, 2.0, 19], "600 K": [0.02, 0.2, 2.0, 19], "900 K": [0.019, 0.19, 1.9, 18]}, "conductivity_over_relaxation_time_by_axis_1e18_per_ohm_m_s": {"a": {"300 K": [0.03, 0.3, 3.0, 28], "600 K": [0.03, 0.3, 3.0, 28], "900 K": [0.029, 0.29, 2.9, 28]}, "c": {"300 K": [1.7e-05, 0.00018, 0.0021, 0.054], "600 K": [2.8e-05, 0.00029, 0.0031, 0.057], "900 K": [3.9e-05, 0.00039, 0.0042, 0.075]}}, "fermi_level_above_the_conduction_band_bottom_eV": {"300 K": [-0.12, -0.06, 0.01, 0.26], "600 K": [-0.27, -0.15, -0.02, 0.26], "900 K": [-0.44, -0.26, -0.07, 0.25]}, "conductivity_mass_in_electron_masses": {"300 K": [1.4, 1.4, 1.4, 1.5], "600 K": [1.4, 1.4, 1.4, 1.5], "900 K": [1.4, 1.4, 1.5, 1.5]}, "seebeck_mass_in_electron_masses": {"300 K": [1.7, 1.7, 1.6, 0.9], "600 K": [1.4, 1.4, 1.3, 0.91], "900 K": [1.2, 1.2, 1.2, 0.92]}, "highest_power_factor_over_relaxation_time_1e10_W_per_m_K2_s": {"300 K": 5.8, "600 K": 11, "900 K": 17}, "doping_at_that_power_factor_per_cm3": {"300 K": 1e+20, "600 K": 2e+20, "900 K": 3e+20}, "seebeck_coefficient_at_that_power_factor_microvolt_per_K": {"300 K": -167, "600 K": -170, "900 K": -169}, "gap_of_these_bands_eV": 3.03}, "ground_state": {"method": "r²SCAN", "program": "dft", "energy_above_hull_meV_per_atom": 0, "magnetic_order": "none"}, "notes_on_the_results": {"notes": ["The bands have a gap of 3.03 eV, against a gap of 3.03 eV without spin–orbit coupling.", "Within 0.3 eV of their bottom, the conduction bands have minima at the zone-boundary point k = (0.5, 0.5, 0) (one valley). Here k is in the reciprocal axes of the conventional cell. Valleys with a barrier of under 15 meV between them count as one. Where two bands cross, the interpolation can make the crossing look like a valley.", "The sums count the calculated bands' states within 1.2 eV of the band edges, with BoltzTraP2's limit on the Fermi function's argument (fd._FD_XMAX) set to 60. For the second set, our script finds the mean squared velocity at each energy in bins of 0.005 meV, on up to eight randomly shifted k-meshes.", "BoltzTraP2 interpolated the bands from 159 k-points that symmetry leaves distinct, and misses further points near the edges by about 1 meV. The crystal's lattice planes lie up to 10.4 Å apart, so each k-point near a band edge was put on a line of 12 across the zone, at right angles to those planes. As a check, the sums were repeated with lines of half as many, and with a Fourier series that is smoother from one line to the next, each time with other random shifts. That changes the given tables of Seebeck coefficients and conductivities by 1% or less, with a coefficient's size taken as at least 86 μV/K and at most 500.", "The values without an axis are for grains of all orientations side by side. It can conduct under 5% as well along c as it does at best, so the coefficient there is of little use."]}, "run_times": {"this_property": ["r²SCAN+SOC single point with band energies, 2 runs (11 atoms, 64 k-points): 12 s (bands at 59 k-points) and 15 s (bands at 30 k-points) on 16 vCPUs (AMD EPYC).", "r²SCAN+SOC single point with band energies (11 atoms, 64 k-points, bands at 100 k-points): 55 s on 4 vCPUs (Intel Xeon).", "BoltzTraP2, band interpolation and Boltzmann transport, 3 runs (11 atoms, 7 bands): from 13 s to 20 s (both of those: 159 irreducible k-points) on 4 vCPUs (AMD EPYC), summing to 50 s.", "BoltzTraP2, band interpolation and search for valleys (11 atoms, 7 bands, 65 irreducible k-points): 2 s on 4 vCPUs (AMD EPYC).", "Together these used 14 vCPU-minutes."]}}